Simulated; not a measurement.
{"formula": "CaRhAl11", "space_group": "C2/m", "property": "optical response and colour of a metal", "method": {"name": "r²SCAN", "program": "dft", "known_error": "In our tests on 21 metals, its reflectance near 633 nm missed the measured one by 4 percentage points in the median, but by 19 to 28 in copper, TiN and AuAl₂, and in an earlier test by 38 in VN."}, "notes": ["The spectrum is that of independent particles, without local fields or spin–orbit coupling. The free electrons' damping isn't calculated, but taken as 0.1 eV. The transitions between bands are smeared by 0.1 eV, and their lifetimes, which would smooth peaks and dips, are left out.", "A reflectance is a flat surface's at normal incidence, and the colour is that of its mirror reflection in daylight. They and ε are means over polarisations. The film is free-standing and has that mean ε, and the sunlight is AM1.5G. The sphere is far smaller than the wavelength, and a value for a range is a mean over photon energy.", "The lowest plasmon is taken as the first energy at which ε₁ rises through zero with an ε₂ under 2, or under 5 if that zero is sharp. The strongest peak of energy loss can lie far higher. Over 8 eV ε₁ often grazes zero, so the plasmon can be many eV wide, and another zero could have counted. Its energy hasn't been tested against measurement."], "structure": {"cell": {"a": 5.189, "b": 12.719, "c": 7.109, "beta": 110.53}, "sites": [["Ca", "2a", 0, 0, 0], ["Rh", "2d", 0, 0.5, 0.5], ["Al", "2c", 0, 0, 0.5], ["Al", "4e", 0.25, 0.25, 0], ["Al", "8j", 0.1077, 0.3907, 0.227], ["Al", "8j", 0.1808, 0.1748, 0.3582]], "relaxed_in": "r²SCAN", "starting_structure": "a calculated one from the Alexandria database"}, "values": {"unscreened_plasma_energy_of_free_electrons_eV": 5.72, "least_unscreened_plasma_energy_over_polarisations_eV": 4.49, "polarisation_of_plasmon_and_onset": "in the direction in which the crystal conducts best", "lowest_plasmon_eV": 15.67, "interband_onset_eV": null, "reflectance_percent": {"450 nm": 73, "550 nm": 72, "633 nm": 74, "650 nm": 74}, "permittivity_at_633_nm": {"ε1": -20, "ε2": 31}, "interband_ε2": {"0.5 eV": 146, "0.75 eV": 97, "1 eV": 65, "1.25 eV": 51, "1.5 eV": 42, "2 eV": 30, "3 eV": 16, "5 eV": 4.9}, "plasmonic_quality_−ε1/ε2_at_633_nm": 0.64, "colour_CIELAB": {"L*": 88, "a*": 1, "b*": 0, "C*": 1}, "sunlight_absorbed_by_an_opaque_piece_percent": 24, "daylight_through_a_10_nm_film_percent": 13, "width_of_hyperbolic_range_eV": 0.0, "absorption_of_a_small_sphere_in_water_um2_per_um3": {"400 to 700 nm": 8.2, "700 to 1350 nm": 2.3}, "mean_interband_ε2_from_800_to_2500_nm": 74}, "ground_state": {"method": "r²SCAN", "program": "dft", "energy_above_hull_meV_per_atom": 54, "magnetic_order": "none"}, "notes_on_the_results": {"notes": ["The free electrons' plasma energy is 5.72 eV (6.8 at 35° from c, 5.6 at 14° from a and 4.5 along b). The plasmon is given for light polarised in the direction in which the crystal conducts best. With the transitions between bands, the lowest plasmon lies at 15.67 eV, where that polarisation's ε₁ rises through zero and ε₂, with the free electrons' part, is 0.19.", "For light polarised in the direction in which the crystal conducts best, the ε₂ of the transitions between bands is already over 1 at 0.3 eV, the lowest energy that is looked at, so no onset is given. A clear window, in which it stays under 1 just above the plasmon, is looked for only where the plasmon lies under 5 eV.", "At 633 nm, by axis, ε is −28 + 24i perpendicular to the ab plane, −18 + 34i along a and −13 + 35i along b. Depending on the polarisation, the reflectance runs from 69 to 80%, a contrast of 11 points.", "The absorption of a small sphere of it in water has no strong, clear peak between 0.5 and 5 eV, but rises to 68 μm² per μm³ by 5 eV. The sphere's plasmon needs ε₁ near −3.5 and a small ε₂."]}, "run_times": {"this_property": ["r²SCAN single point with independent-particle optics (13 atoms, 324 k-points, 109 bands, k·p interpolation between the k-points): 49 s on 16 vCPUs (AMD EPYC)."]}}